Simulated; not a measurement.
{"formula": "CaY2Pd9", "space_group": "P4/mmm", "property": "relaxed structure and formation energy", "method": {"name": "r²SCAN", "program": "dft", "known_error": "On alloys and other crystals with few anions or none in our tests, it missed measured formation enthalpies by 0.05 eV per atom and volumes by 1.5% on average. Its competing phases and elements may have used any of our builds. Put on one zero, their energies agreed within 0.13 meV per atom in nine of ten, but about one magnetic run in fifty ended in another state."}, "notes": ["A learned potential took the relaxation's first steps, and DFT finished it. No distortion of lower symmetry was looked for, except any that an order of spins or orbitals brings, so the crystal may be unstable against one.", "The hull is built from a list of measured and predicted phases of these elements, in the same method. Most of those were relaxed by a learned potential and then loosely by DFT, which in a few left the potential's cell as it was.", "In our tests the cohesive energies of 22 transition metals missed by 0.4 eV per atom on average, and a compound carries its elements' errors in proportion.", "The states at the Fermi level are averaged over about 0.1 eV.", "A label such as Pd1 counts that element's sites, in the structure's order.", "The formation energy is relative to fcc Ca, hcp Y (ferromagnetic in r²SCAN, unlike the real metal; the moments lower that metal by about 40 meV per Y atom) and fcc Pd (ferromagnetic in r²SCAN, unlike the real metal; the moments lower that metal by about 10 meV per Pd atom).", "Our list of phases has no other structure of this formula, so none was compared."], "structure": {"cell": {"a": 4.099, "c": 12.257}, "sites": [["Ca", "1a", 0, 0, 0], ["Y", "2g", 0, 0, 0.3323], ["Pd", "1c", 0.5, 0.5, 0], ["Pd", "2e", 0, 0.5, 0.5], ["Pd", "2h", 0.5, 0.5, 0.3341], ["Pd", "4i", 0, 0.5, 0.1685]], "relaxed_in": "r²SCAN", "before_relaxation": {"source": "a calculated one from the Alexandria database", "space_group": "P4/mmm", "cell": {"a": 4.139, "c": 12.365}, "sites": [["Ca", "1a", 0, 0, 0], ["Y", "2g", 0, 0, 0.3326], ["Pd", "1c", 0.5, 0.5, 0], ["Pd", "2e", 0, 0.5, 0.5], ["Pd", "2h", 0.5, 0.5, 0.3341], ["Pd", "4i", 0, 0.5, 0.1686]]}}, "values": {"formation_energy_eV_per_atom": -0.761, "energy_above_hull_meV_per_atom": 18, "cohesive_energy_eV_per_atom": 4.7, "band_gap_eV": 0.0, "states_at_fermi_level_per_eV_per_atom": 0.53, "unenhanced_sommerfeld_coefficient_mJ_per_K2_per_mol_of_atoms": 1.25, "density_g_per_cm3": 9.48, "volume_Å3_per_atom": 17.16, "magnetic_order": "none", "dimensions_of_bonding": 3, "is_polar": false, "nearest_neighbours_Å": {"Y–Pd": 2.87, "Pd–Pd": 2.88, "Ca–Pd": 2.9}, "neighbours": {"Ca": "12 Pd (4 at 2.90 and 8 at 2.91 Å) [cuboctahedron]", "Y": "12 Pd (4 at 2.87 and 8 at 2.90 Å) [cuboctahedron]", "Pd1": "4 Ca at 2.90 Å and 8 Pd at 2.91 Å [cuboctahedron]", "Pd2": "8 Pd (4 at 2.89 and 4 at 2.90 Å) and 4 Y at 2.90 Å [cuboctahedron]", "Pd3": "8 Pd (4 at 2.88 and 4 at 2.89 Å) and 4 Y at 2.90 Å [cuboctahedron]", "Pd4": "2 Y at 2.87 Å, 8 Pd (2 at 2.88, 4 at 2.90 and 2 at 2.91 Å) and 2 Ca at 2.91 Å [cuboctahedron]"}, "lowest_mixture_of_other_formulas": [{"formula": "YPd3", "space_group": "Pm-3m", "share_of_atoms": 0.667, "formation_energy_eV_per_atom": -0.883, "structure_is_from": "the Materials Project"}, {"formula": "CaPd3", "space_group": "R-3m", "share_of_atoms": 0.333, "formation_energy_eV_per_atom": -0.571, "structure_is_by_analogy": true}], "energy_above_that_mixture_meV_per_atom": 18}, "notes_on_the_results": {"notes": ["No lower state came from starting with parallel spins."]}, "run_times": {"relaxation_and_ground_state": ["The learned potential PET-MAD, first guess at the structure, which DFT may not use (12 atoms): 16 s on 4 vCPUs (AMD EPYC).", "r²SCAN single point, 5 runs (12 atoms): from 15 s (144 k-points, light settings) to 37 s (432 k-points) on 4 vCPUs (Intel Xeon), summing to 2.0 min.", "r²SCAN relaxation (12 atoms, 243 k-points, 4 steps): 13 s on 16 vCPUs (Intel Xeon).", "r²SCAN single point with band energies (12 atoms, 256 k-points, bands at 130 k-points): 10 s on 16 vCPUs (AMD EPYC).", "Together these used 15 vCPU-minutes."]}}